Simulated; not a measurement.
{"formula": "CeOs4B4", "space_group": "P4_2/n", "property": "magnetic ground state among collinear orders", "method": {"name": "r²SCAN", "program": "dft", "known_error": "On compounds of Ce, Yb and the actinides in our tests, it told rightly whether a magnet has a net moment or is an antiferromagnet in 29 of 41, and gave moments to 30 of 43 that have no magnetic order."}, "notes": ["The moments are spins alone, and a site's is that within a sphere whose radius is about 0.4 of its atom's shortest bond.", "The values with spin–orbit coupling rest on a further run, with no atom moved and the spins started along c. All the others leave it out.", "r²SCAN leaves the 4f electron of trivalent Ce at the Fermi level, which can make an insulator a metal. A partly filled 4f shell has several states in r²SCAN, and a calculation can end in one that is up to 0.1 eV per atom above the lowest.", "In our tests on intermetallic compounds and pnictides of trivalent Ce, HSE06 closed so narrow a gap in about half, and widened it in most others. So the gap in r²SCAN can be too wide as well as too narrow, and the crystal may be a metal.", "The moment on Ce is the spin alone, without the orbital moment, which opposes the spin and is usually larger."], "caution": "Some of these results are doubtful; see the notes after them.", "values": {"magnetic_order": "antiferromagnetic", "kind_of_order_is_decided_in_this_method": true, "net_moment_μB_per_formula_unit": 0.0, "site_moments_μB": {"Ce": [0.48, -0.48]}, "with_spin_orbit": {"sizes_of_spin_moments_μB": {"Ce": 0.36}}, "without_it_on_the_same_k_points": {"sizes_of_spin_moments_μB": {"Ce": 0.48}}, "list_of_orders": [{"order": "the ground state's order (spins opposed in all of the Ce–Ce pairs at 4.00 Å and half at 5.70 Å)", "energy_meV_per_magnetic_atom": -8.4}, {"order": "spins opposed in none of the Ce–Ce pairs at 4.00 Å and all at 5.70 Å", "energy_meV_per_magnetic_atom": -6.0}, {"order": "spins opposed in none of the Ce–Ce pairs at 4.00 Å and half at 5.70 Å (0.4 μB on Ce)", "energy_meV_per_magnetic_atom": -2.0}, {"order": "parallel spins on Ce (0.3 μB on Ce)", "energy_meV_per_magnetic_atom": 0}]}, "structure": {"origin_choice": 2, "cell": {"a": 7.551, "c": 3.998}, "sites": [["Ce", "2a", 0.25, 0.25, 0.25], ["Os", "8g", 0.1056, 0.6418, 0.1397], ["B", "8g", 0.0313, 0.9131, 0.1392]], "relaxed_in": "r²SCAN", "starting_structure": "a calculated one from the Materials Project"}, "ground_state": {"method": "r²SCAN", "program": "dft", "energy_above_hull_meV_per_atom": 0}, "notes_on_the_results": {"notes": ["By their coarse meshes of k-points, the list's energies can be several meV off.", "Spins are opposed in all of the Ce–Ce pairs at 4.00 Å and in half at 5.70 Å. The spins form (111) layers 1.6 Å apart, two up and two down. DFT often gives a metal weak moments that the real one lacks, so this one's may not be real.", "This is the lowest state found from seven collinear starts. The list's distances and energies, per Ce, are from rougher runs with fewer k-points, on the structure relaxed from parallel spins. With the full k-points, and relaxed only where that promised a gain, this state lies 8.4 meV per Ce below the state whose large Ce spins are parallel. Relaxing this order promised next to no gain, so its structure is the one to which the parallel start relaxed. The list leaves out further states, from −3.0 up."]}}